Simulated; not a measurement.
{"formula": "ThRe4P2", "space_group": "Cmmm", "property": "electric field gradients and quadrupole couplings", "method": {"name": "r²SCAN", "program": "dft", "known_error": "In our tests on 74 crystals, 83 quadrupole couplings of various elements lay typically 10% from the measured ones, and within 25% four times in five, though small ones can be far off."}, "notes": ["The gradients are for atoms at rest. Vzz is the tensor's principal value of largest size. A coupling is the size of eQVzz/h, for the isotope's tabulated quadrupole moment Q (Stone, IAEA, INDC(NDS)-0833, 2021). A site's number counts its element's sites in the structure's order. The gradients are calculated with harder PAW data than usual, which can change the gradients at elements other than Re by about a tenth.", "Spin–orbit coupling is left out, which can move the gradients at and beside Th and Re. In our tests it moved some heavy elements' by next to nothing, and Bi's in Bi₂Se₃ by over half."], "caution": "Some of these results are doubtful; see the notes after them.", "values": {"sites": {"Th": {"Vzz_1e21_V_per_m2": -21.7, "asymmetry": 0.28, "isotope": "229Th", "quadrupole_coupling_size_MHz": 1632, "highest_NQR_line_MHz": 482}, "Re1": {"Vzz_1e21_V_per_m2": 5.58, "asymmetry": 0.51, "Vzz_axis": "along b", "isotope": "187Re", "quadrupole_coupling_size_MHz": 262, "highest_NQR_line_MHz": 75.0}, "Re2": {"Vzz_1e21_V_per_m2": -8.75, "asymmetry": 0.81, "Vzz_axis": "along a", "isotope": "187Re", "quadrupole_coupling_size_MHz": 410, "highest_NQR_line_MHz": 112}, "P": {"Vzz_1e21_V_per_m2": 5.89, "asymmetry": 0.3}}}, "structure": {"cell": {"a": 4.087, "b": 13.697, "c": 4.065}, "sites": [["Th", "2a", 0, 0, 0], ["Re", "4i", 0, 0.3075, 0], ["Re", "4j", 0, 0.1829, 0.5], ["P", "4j", 0, 0.4095, 0.5]], "relaxed_in": "r²SCAN", "starting_structure": "a calculated one from the Alexandria database"}, "ground_state": {"method": "r²SCAN", "program": "dft", "energy_above_hull_meV_per_atom": 0, "magnetic_order": "none"}, "notes_on_the_results": {"notes": ["By Löwdin's projections, Re1's d orbitals hold 6.01 electrons, and dxy + dx²−y² − (dxz + dyz)/2 − dz² is −0.07, with z along the axis of Vzz; Re2's d orbitals hold 6.15 electrons, and dxy + dx²−y² − (dxz + dyz)/2 − dz² is +0.03, with z along the axis of Vzz. These counts move charge from anions to cations, so they compare only between sites with like neighbours, and to about 0.03 electron. A positive imbalance makes Vzz more positive, but uneven p orbitals, which aren't counted, often outweigh it.", "At Th and P, a coarser mesh of k-points may change the gradient by up to a quarter, or by 0.04 × 10²¹ V/m² where it is small.", "Where the asymmetry is near 1, Vzz's sign and axis say little."]}, "run_times": {"this_property": ["r²SCAN single point with electric field gradients, 2 runs (7 atoms, 800 eV cutoff): 42 s (1,664 k-points) and 78 s (3,528 k-points) on 16 vCPUs (Intel Xeon).", "r²SCAN single point (7 atoms, 768 k-points): 42 s on 4 vCPUs (Intel Xeon).", "Together these used 35 vCPU-minutes."]}}